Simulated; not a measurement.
{"formula": "CuV2S4", "space_group": "F-43m", "property": "magnetic ground state among collinear orders", "method": {"name": "r²SCAN", "program": "dft", "known_error": "On insulators without a U in our tests, it told rightly whether a magnet has a net moment or is an antiferromagnet in 124 of 135, missed measured ordered moments by 0.4 μB on average, and gave an order to 9 of 22 that really have none. Its competing phases and elements may have used any of our builds. Put on one zero, their energies agreed within 0.13 meV per atom in nine of ten, but about one magnetic run in fifty ended in another state."}, "notes": ["The moments are spins alone, and a site's is that within a sphere whose radius is about 0.4 of its atom's shortest bond.", "A label such as Cu1 counts that element's sites, in the structure's order."], "caution": "Some of these results are doubtful; see the notes after them.", "values": {"magnetic_order": "ferromagnetic", "kind_of_order_is_decided_in_this_method": true, "net_moment_μB_per_formula_unit": 3.0, "magnetisation_T": 0.29, "site_moments_μB": {"Cu1": -0.12, "Cu2": -0.08, "V": 1.44, "S1": -0.09, "S2": -0.07}, "list_of_orders": [{"order": "parallel spins", "energy_meV_per_magnetic_atom": 0}, {"order": "spins opposed in none of the V–V pairs at 3.29 Å, half at 3.68 Å and half at 6.03 Å", "energy_meV_per_magnetic_atom": 19.2}, {"order": "spins opposed in none of the V–V pairs at 3.29 Å, 2/3 at 3.68 Å and 2/3 at 6.03 Å", "energy_meV_per_magnetic_atom": 25}, {"order": "spins opposed in 2/3 of the V–V pairs at 3.29 Å, 2/3 at 3.68 Å and 2/3 at 6.03 Å", "energy_meV_per_magnetic_atom": 88}]}, "structure": {"cell": {"a": 9.845}, "sites": [["Cu", "4a", 0, 0, 0], ["Cu", "4c", 0.25, 0.25, 0.25], ["V", "16e", 0.618, 0.618, 0.618], ["S", "16e", 0.3785, 0.3785, 0.3785], ["S", "16e", 0.8667, 0.8667, 0.8667]], "relaxed_in": "r²SCAN", "starting_structure": "a calculated one from the Materials Project"}, "ground_state": {"method": "r²SCAN", "program": "dft", "energy_above_hull_meV_per_atom": 13}, "notes_on_the_results": {"notes": ["By their coarse meshes of k-points, the list's energies can be several meV off.", "This is the lowest state found from seven collinear starts. The list's distances and energies, per V, are from rougher runs with fewer k-points, on the structure relaxed from parallel spins. With the two compared states relaxed and with the full k-points, the best other state lies 17.1 meV per V higher. The list leaves out further states, from +95 up.", "The V ions lie on a symmetry axis and, by a rough count from the net moment, may have their d level partly filled, and no run started from a Jahn–Teller distortion that alternates from ion to ion. So r²SCAN could have missed a gap that needs such a distortion, or an order of the orbitals or charges.", "Calculated moments can open a gap as narrow as this crystal's in one that is really a metal, as r²SCAN's do in TaSe₂, though a real gap may also be wider."]}}